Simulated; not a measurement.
{"formula": "Cs2Sc2HfS6", "space_group": "C2/m", "property": "spin–orbit splittings at the band edges", "method": {"name": "r²SCAN with spin–orbit coupling", "program": "dft", "known_error": "In our tests on 11 semiconductors with no atom heavier than tellurium, r²SCAN's split-off energies were typically 5% under the measured ones (in Carrier and Wei, arXiv:cond-mat/0403409), while its gaps are usually too narrow, and its spin splittings have had only one test against measurement (Sakano et al., arXiv:1205.3005)."}, "notes": ["The bands, and so the gap, were made self-consistent with spin–orbit coupling, with no atom moved.", "The crystal has an inversion, which with time reversal keeps every level twofold, so no band's spins are split.", "Coordinates of k are in the reciprocal axes of the conventional cell.", "The remaining notes are on the crystal's structure and ground state.", "The gap in r²SCAN+rVV10 is typically 20 to 30% too narrow, by our tests."], "structure": {"cell": {"a": 6.49, "b": 11.24, "c": 8.429, "beta": 105.15}, "sites": [["Cs", "4g", 0, 0.1673, 0], ["Sc", "4h", 0, 0.3331, 0.5], ["Hf", "2c", 0, 0, 0.5], ["S", "4i", 0.2709, 0, 0.3271], ["S", "8j", 0.2239, 0.1635, 0.6734]], "relaxed_in": "r²SCAN+rVV10", "starting_structure": "a calculated one from the Alexandria database"}, "values": {"r²SCAN_gap_without_the_coupling_eV": 1.98, "r²SCAN_gap_with_the_coupling_eV": 1.93, "valence_top_at": "Γ", "conduction_bottom_at": "zone-boundary point k = (0, 1, 0)", "valence_spin_splitting_meV": 0, "valence_spin_splitting_coefficient_α_eV_Å": 0, "conduction_spin_splitting_meV": 0, "conduction_spin_splitting_coefficient_α_eV_Å": 0}, "ground_state": {"method": "r²SCAN+rVV10", "program": "dft", "energy_above_hull_meV_per_atom": 0, "magnetic_order": "none"}, "notes_on_the_results": {"notes": ["Without the coupling, neither edge is a threefold level that lies clear of the other bands, so no split-off energy is given."]}, "run_times": {"this_property": ["r²SCAN single point, 2 runs (11 atoms): 7 s (30 k-points) and 29 s (144 k-points) on 4 vCPUs.", "r²SCAN single point with band energies (11 atoms, 30 k-points, bands at 83 k-points): 6 s on 16 vCPUs (AMD EPYC).", "r²SCAN single point with band energies (11 atoms, 30 k-points, bands at 26 k-points): 17 s on 4 vCPUs (Intel Xeon).", "r²SCAN+SOC single point with band energies (11 atoms, 30 k-points, with a search for the band edges over many further k-points): 13 s on 16 vCPUs (AMD EPYC).", "Together these used 8.6 vCPU-minutes."]}}